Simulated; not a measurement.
{"formula": "Ba8RhPd2Pt", "space_group": "Cmmm", "property": "Bader charges", "method": {"name": "r²SCAN, with Bader's analysis of the density", "program": "our DFT code", "known_error": "In our tests on over 100 crystals, our DFT code's and VASP's mean charges of an element differed by 0.01 e in the median, and by about 0.3 e at most, in perchlorates, where our DFT code's match a calculation with all the electrons."}, "notes": ["A Bader charge is not an oxidation state: in a salt it's usually smaller, and in an alloy it also counts how the atoms share the space.", "Our own script averages the atoms' charges, and gives any maximum of the density on a bond between two like atoms of a non-metal or metalloid to those atoms.", "Electrons between the atoms, as in an electride, count as an atom's unless the density has a maximum there.", "The values leave out spin–orbit coupling."], "structure": {"cell": {"a": 10.562, "b": 10.66, "c": 9.287}, "sites": [["Ba", "4g", 0.2919, 0, 0], ["Ba", "4h", 0.298, 0, 0.5], ["Ba", "8n", 0, 0.1957, 0.2453], ["Rh", "2a", 0, 0, 0], ["Pd", "4l", 0, 0.5, 0.2486], ["Pt", "2d", 0, 0, 0.5]], "relaxed_in": "r²SCAN", "starting_structure": "a calculated one from the Alexandria database"}, "values": {"mean_charges_e": {"Ba": 0.9, "Rh": -1.96, "Pd": -1.71, "Pt": -1.84}, "mean_basin_volumes_Å3": {"Ba": 41.6, "Rh": 46.9, "Pd": 47.8, "Pt": 47.5}}, "ground_state": {"method": "r²SCAN", "program": "our DFT code", "energy_above_hull_meV_per_atom": 8, "magnetic_order": "none"}, "notes_on_the_results": {"notes": ["The remaining notes are on the crystal's structure and ground state.", "The crystal's relaxation began in space group P2/m with 12 atoms in the primitive cell, and ended within 0.03 Å of the higher symmetry of space group Cmmm."]}, "run_times": {"this_property": ["Our DFT code, r²SCAN single point with Bader charges (12 atoms, 200 k-points): 27 s on 16 vCPUs (AMD EPYC)."]}}